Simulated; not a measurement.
{"formula": "CuTaS2", "space_group": "P6_3/mmc", "property": "Bader charges", "method": {"name": "r²SCAN, with Bader's analysis of the density", "program": "our DFT code", "known_error": "In our tests on over 100 crystals, our DFT code's and VASP's mean charges of an element differed by 0.01 e in the median, and by about 0.3 e at most, in perchlorates, where our DFT code's match a calculation with all the electrons."}, "notes": ["A Bader charge is not an oxidation state: in a salt it's usually smaller, and in an alloy it also counts how the atoms share the space.", "Our own script averages the atoms' charges, and gives any maximum of the density on a bond between two like atoms of a non-metal or metalloid to those atoms.", "Electrons between the atoms, as in an electride, count as an atom's unless the density has a maximum there.", "The values leave out spin–orbit coupling.", "The remaining notes are on the crystal's structure and ground state.", "r²SCAN puts Cu's and Ag's filled d levels too high, so such a compound's gap is typically 0.6 to 1.1 eV too narrow, and can close."], "structure": {"cell": {"a": 3.328, "c": 14.78}, "sites": [["Cu", "2a", 0, 0, 0], ["Ta", "2c", "1/3", "2/3", 0.25], ["S", "4e", 0, 0, 0.1452]], "relaxed_in": "r²SCAN", "starting_structure": "a guess, made by putting other elements into a known structure and scaling its cell"}, "values": {"mean_charges_e": {"Cu": 0.4, "Ta": 1.63, "S": -1.01}, "mean_basin_volumes_Å3": {"Cu": 17.8, "Ta": 13.2, "S": 19.9}}, "ground_state": {"method": "r²SCAN", "program": "our DFT code", "energy_above_hull_meV_per_atom": 95, "magnetic_order": "none"}, "notes_on_the_results": {"notes": ["The remaining notes are on the crystal's structure and ground state.", "Another structure of this formula, one from the Materials Project in space group P6_3mc, lies 43 meV per atom below the crystal."]}, "run_times": {"this_property": ["Our DFT code, r²SCAN single point with Bader charges (8 atoms, 900 k-points): 12 s on 4 vCPUs (AMD EPYC)."]}}